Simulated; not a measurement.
{"material": "amorphous Hf₈₃Pb₁₂Si₅ oxide", "nominal_atomic_percent": {"Hf": 28.82, "O": 65.28, "Pb": 4.17, "Si": 1.74}, "how_its_cells_were_made": "The learned potential PET-MAD-S 1.6 cooled 6 melts of about 101 atoms (starting temperature 4300 to 4500 K) at 95 to 99 K/ps, with its pressure corrected to DFT's, to 45% of their starting temperature, and then to 300 K in a few ps. VASP, in r²SCAN+rVV10 without spin, then relaxed each glass's atoms and volume at 0 K. Springs kept the hot anions from pairing. So fast a quench leaves more disorder than a real glass has, and the composition may really crystallise or unmix.", "cell": "Number 6 of 6. One cell's values scatter about the glass's.", "atoms_in_the_cell": {"Hf": 29, "O": 66, "Pb": 4, "Si": 2}, "structure": {"method": "A learned potential's quench, last relaxed in r²SCAN+rVV10 by our DFT code.", "cubic_cell_side_angstrom": 10.872, "positions_angstrom": {"Hf": [[0.85, 0.12, 9.51], [10.14, 2.2, 7.53], [6.6, 3.93, 0.7], [10.23, 3.26, 10.67], [10.23, 5.59, 6.94], [0.78, 10.53, 5.95], [3.58, 9.5, 0.13], [0.76, 3.12, 4.48], [7.63, 0.35, 6.26], [9.69, 8.99, 7.83], [7.96, 2.2, 2.83], [4.74, 0.53, 2.51], [8.48, 6.28, 9.48], [7.34, 3.3, 8.34], [4.68, 1.39, 9.6], [3.12, 8.62, 3.32], [0.01, 7.85, 4.12], [8.56, 0.51, 10.81], [7.98, 10.01, 3.09], [5.74, 7.38, 1.53], [1.57, 5.57, 1.69], [4.25, 3.4, 3.4], [9.2, 5.01, 3.64], [1.23, 7.33, 9.83], [3.28, 9.05, 7.41], [9.46, 7.85, 1.08], [6.21, 9.31, 8.86], [4.01, 1.52, 6.18], [5.76, 8.38, 5.02]], "O": [[8.52, 9.58, 0.81], [0.63, 1.17, 4.59], [10.46, 8.77, 5.87], [3.71, 2.24, 8.0], [6.81, 7.37, 8.92], [1.08, 9.39, 7.88], [3.17, 4.86, 2.64], [4.63, 0.38, 0.47], [4.16, 10.25, 8.99], [10.55, 6.06, 5.06], [7.75, 4.37, 2.41], [1.4, 9.47, 4.2], [1.75, 7.0, 3.38], [4.75, 9.81, 3.88], [0.07, 3.63, 6.27], [6.18, 2.65, 9.87], [8.97, 2.21, 9.25], [9.91, 9.18, 2.9], [9.97, 7.84, 9.8], [3.04, 10.2, 2.03], [9.07, 7.08, 7.57], [3.13, 7.79, 9.0], [0.94, 1.06, 7.68], [8.05, 5.08, 5.32], [7.11, 4.83, 9.79], [6.81, 0.16, 9.72], [9.81, 5.19, 10.78], [1.6, 9.37, 10.48], [2.13, 5.7, 10.58], [6.13, 4.3, 7.11], [8.21, 2.26, 6.8], [10.63, 1.18, 0.09], [9.15, 0.74, 2.19], [5.94, 6.58, 5.88], [1.26, 3.41, 0.79], [4.73, 1.58, 4.26], [9.52, 2.99, 3.87], [3.78, 3.14, 10.62], [2.88, 10.78, 6.28], [5.43, 5.54, 0.89], [5.79, 0.93, 6.91], [6.92, 8.27, 2.9], [0.61, 7.3, 0.98], [7.77, 6.94, 0.54], [8.31, 2.58, 0.73], [6.68, 0.31, 2.1], [5.75, 2.71, 2.13], [9.58, 6.77, 2.82], [2.34, 1.16, 10.5], [4.69, 7.19, 3.57], [0.39, 4.52, 3.01], [3.64, 7.86, 1.4], [7.74, 0.91, 4.36], [2.77, 3.06, 4.99], [0.8, 6.24, 8.1], [3.33, 8.15, 5.59], [7.83, 9.65, 7.68], [3.1, 2.06, 2.13], [9.79, 10.43, 9.33], [5.28, 8.99, 7.02], [7.45, 9.45, 5.07], [0.4, 3.27, 8.98], [5.46, 8.59, 10.76], [8.96, 4.56, 8.12], [9.74, 0.22, 6.63], [5.54, 4.37, 4.57]], "Pb": [[3.34, 5.95, 5.04], [0.52, 0.17, 2.33], [5.01, 6.07, 9.32], [2.4, 4.2, 8.67]], "Si": [[2.59, 2.46, 0.62], [6.47, 5.07, 5.71]]}}, "density": {"method": "The volume that VASP's r²SCAN+rVV10 gave after the learned potential's quench.", "known_error": "It was 4% from the measured density (root mean square) in 45 oxide glasses and dense films.", "g_per_cm3": 9.2}, "thermal_conductivity": {"method": "Calculated by the harmonic theory of Allen and Feldman, in r²SCAN+rVV10 without spin, by our plane-wave PAW DFT code. That relaxed the cell's atoms again at its volume, to 0.003 eV/Å, and found its force constants by perturbation theory, at 500 eV and Γ. They were interpolated to 4×4×4 wavevectors, with the long-ranged forces of the Born charges. A mode's diffusivity sums its couplings to the others by the heat flux, and we gave that sum's delta function a Gaussian's standard deviation of 1.1 meV, which is four spacings of the lower half of the modes. The modes have Bose–Einstein statistics, and the structure is frozen at every temperature. Anharmonicity, the long free paths of sound waves, any electrons' heat and a film's interfaces are left out.", "known_error": "It usually reads low, and it failed its check on films. For about 55 bulk oxide glasses at room temperature, it gave a median 0.8 of the measured value, and 0.65 to 1.1 for eight in ten. About a quarter of those were measured as diffusivities, which we multiplied by our own heat capacities. For 19 oxide and nitride films the median was 0.8 too, but that range was 0.5 to 1.6, and it predicted the changes between one laboratory's films no better than assuming none. In–Zn and In–Ga–Zn oxides read 0.45 to 0.75, and no oxide of Hf or Zr could be checked. Other temperatures are nearly unchecked, and the cold values can be much lower still, as Si₃N₄'s was at 100 K.", "at_300_k_w_per_m_k": 0.77, "along_x_y_and_z_at_300_k_w_per_m_k": [0.743, 0.81, 0.757], "by_temperature_w_per_m_k": {"100 K": 0.387, "150 K": 0.529, "200 K": 0.637, "250 K": 0.714, "300 K": 0.77, "400 K": 0.839, "500 K": 0.878, "600 K": 0.901}}, "dielectric_response": {"method": "Perturbation theory in r²SCAN+rVV10 by our DFT code, on a shifted 2×2×2 mesh, with the ions' part from the harmonic modes at Γ. One soft mode can dominate that part in a cell.", "known_error": "These weren't themselves checked against measurements. In 356 oxide cells both constants were a median 2% above those of a method in VASP, whose static constant erred by about 25% against measured oxides. That one was 1.6 to 1.8 times too high for five of nine films with much La or Zr, and only 0.4 to 0.6 of the four highest measured constants, those of Nb₂O₅, SrTa₂O₆, LaLuO₃ and a bismuth borate.", "electronic_dielectric_constant": 4.47, "static_dielectric_constant": 21.8, "mean_born_charges_e": {"Hf": 5.0, "O": -2.5, "Pb": 3.25, "Si": 3.65}}, "run_times": ["r²SCAN+rVV10 relaxation, perturbation theory with a field and Allen–Feldman sums in our DFT code (101 atoms): 912 s on 16 vCPUs (AMD EPYC)."]}